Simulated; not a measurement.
{"formula": "Co2NiIrGa4", "space_group": "R-3m", "property": "magnetic ground state among collinear orders", "method": {"name": "r²SCAN", "program": "dft", "known_error": "On metals of V to Ni other than oxides and halides in our tests, it told rightly whether a magnet has a net moment or is an antiferromagnet in 82 of 96, made strong magnets' net moments 14% too large on average, and gave moments to 13 of 22 that have no magnetic order. Its competing phases and elements may have used any of our builds. Put on one zero, their energies agreed within 0.13 meV per atom in nine of ten, but about one magnetic run in fifty ended in another state."}, "notes": ["The moments are spins alone, and a site's is that within a sphere whose radius is about 0.4 of its atom's shortest bond.", "The values with spin–orbit coupling rest on a further run, with no atom moved and the spins started along c. All the others leave it out.", "r²SCAN puts the magnetic metals Cr, Fe and Co too low in energy beside many of their compounds, so one that has been made can seem unstable, most of all where that element is among its competing phases.", "Plain r²SCAN's moments in the antiferromagnetic metals that we tested were about right where the measured ones are large, but 1 to 2 μB too high where those are about 2 μB or less. Plain r²SCAN also gives moments, small or large, to many metals that have no magnetic order."], "caution": "Some of these results are doubtful; see the notes after them.", "structure": {"cell": {"a": 4.141, "c": 20.294}, "sites": [["Co", "6c", 0, 0, 0.2517], ["Ni", "3a", 0, 0, 0], ["Ir", "3b", 0, 0, 0.5], ["Ga", "6c", 0, 0, 0.1224], ["Ga", "6c", 0, 0, 0.3728]], "relaxed_in": "r²SCAN", "starting_structure": "a calculated one from the Alexandria database"}, "values": {"magnetic_order": "antiferromagnetic", "kind_of_order_is_decided_in_this_method": true, "net_moment_μB_per_formula_unit": 0.0, "site_moments_μB": {"Co": [1.33, -1.33], "Ni": [0.11, -0.11]}, "with_spin_orbit": {"sizes_of_spin_moments_μB": {"Co": 1.33}}, "without_it_on_the_same_k_points": {"sizes_of_spin_moments_μB": {"Co": 1.33}}, "list_of_orders": [{"order": "the ground state's order (spins opposed in 2/3 of the Co–Co pairs at 4.10 Å and 2/3 at 4.17 Å)", "energy_meV_per_magnetic_atom": -31}, {"order": "spins opposed in none of the Co–Co pairs at 4.10 Å and all at 4.17 Å", "energy_meV_per_magnetic_atom": -0.8}, {"order": "parallel spins", "energy_meV_per_magnetic_atom": 0}, {"order": "spins opposed in 2/3 of the Co–Co pairs at 4.10 Å and 1/3 at 4.17 Å", "energy_meV_per_magnetic_atom": 23}, {"order": "spins opposed in all of the Co–Co pairs at 4.10 Å and none at 4.17 Å", "energy_meV_per_magnetic_atom": 86}]}, "ground_state": {"method": "r²SCAN", "program": "dft", "energy_above_hull_meV_per_atom": 37}, "notes_on_the_results": {"notes": ["By their coarse meshes of k-points, the list's energies can be several meV off.", "Spins are opposed in 2/3 of the Co–Co pairs at 4.09 Å and in 2/3 at 4.14 Å. The spins form alternating (110) layers, 2.1 Å apart.", "This is the lowest state found from ten collinear starts. The list's distances and energies, per Co, are from rougher runs with fewer k-points, on the structure relaxed from parallel spins. With the two compared states relaxed and with the full k-points, this state lies 34 meV per Co below parallel spins. The list leaves out further states, from +50 up.", "In its magnetic order, a distortion strains the crystal by up to 0.5% and shifts atoms by up to 0.02 Å, which is averaged out in the structure that is given."]}}